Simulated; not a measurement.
{"formula": "RbOH·3H2O", "space_group": "P2_1/c", "property": "electric field gradients and quadrupole couplings", "method": {"name": "r²SCAN+rVV10", "program": "dft", "known_error": "In our tests on 74 crystals, 83 quadrupole couplings of various elements lay typically 10% from the measured ones, and within 25% four times in five, though small ones can be far off."}, "notes": ["The gradients are for atoms at rest. Vzz is the tensor's principal value of largest size. A coupling is the size of eQVzz/h, for the isotope's tabulated quadrupole moment Q (Stone, IAEA, INDC(NDS)-0833, 2021). A site's number counts its element's sites in the structure's order.", "Our tests had no ²H. Where water or a CH₃, NH₃ or NH₄ group turns, a measured coupling is an average, and can be far smaller.", "The remaining notes are on the crystal's structure and ground state.", "The gap in r²SCAN+rVV10 is typically 20 to 30% too narrow, by our tests."], "caution": "Some of these results are doubtful; see the notes after them.", "structure": {"cell": {"a": 7.993, "b": 5.637, "c": 12.22, "beta": 123.58}, "sites": [["Rb", "4e", 0.1702, 0.1535, 0.2429], ["O", "4e", 0.0335, 0.7044, 0.1158], ["O", "4e", 0.2643, 0.6894, 0.4235], ["O", "4e", 0.309, 0.4488, 0.1015], ["O", "4e", 0.4894, 0.0524, 0.1516], ["H", "4e", 0.0929, 0.1611, 0.4677], ["H", "4e", 0.1383, 0.6211, 0.1111], ["H", "4e", 0.3249, 0.5546, 0.0453], ["H", "4e", 0.3316, 0.6058, 0.5083], ["H", "4e", 0.3447, 0.6429, 0.3882], ["H", "4e", 0.421, 0.286, 0.6311], ["H", "4e", 0.4405, 0.5237, 0.2511]], "relaxed_in": "r²SCAN+rVV10", "starting_structure": "a guess, made by putting other elements into another crystal's structure, and relaxing or resizing it with learned potentials"}, "values": {"sites": {"Rb": {"Vzz_1e21_V_per_m2": 2.68, "asymmetry": 0.83, "Vzz_axis": "at 89° to its shortest bond (to O)", "isotope": "87Rb", "quadrupole_coupling_size_MHz": 8.66, "highest_NQR_line_MHz": 4.8}, "O1": {"Vzz_1e21_V_per_m2": -12.0, "asymmetry": 0.88, "isotope": "17O", "quadrupole_coupling_size_MHz": 7.43, "highest_NQR_line_MHz": 2.01}, "O2": {"Vzz_1e21_V_per_m2": -11.8, "asymmetry": 0.9, "isotope": "17O", "quadrupole_coupling_size_MHz": 7.29, "highest_NQR_line_MHz": 1.96}, "O3": {"Vzz_1e21_V_per_m2": 11.0, "asymmetry": 0.05, "isotope": "17O", "quadrupole_coupling_size_MHz": 6.81, "highest_NQR_line_MHz": 2.04}, "O4": {"Vzz_1e21_V_per_m2": -9.46, "asymmetry": 0.94, "isotope": "17O", "quadrupole_coupling_size_MHz": 5.86, "highest_NQR_line_MHz": 1.56}, "H1": {"Vzz_1e21_V_per_m2": 2.99, "asymmetry": 0.13, "isotope": "2H", "quadrupole_coupling_size_MHz": 0.207, "highest_NQR_line_MHz": 0.162}, "H2": {"Vzz_1e21_V_per_m2": 3.08, "asymmetry": 0.12, "isotope": "2H", "quadrupole_coupling_size_MHz": 0.213, "highest_NQR_line_MHz": 0.166}, "H3": {"Vzz_1e21_V_per_m2": 4.05, "asymmetry": 0.01, "isotope": "2H", "quadrupole_coupling_size_MHz": 0.28, "highest_NQR_line_MHz": 0.211}, "H4": {"Vzz_1e21_V_per_m2": 3.25, "asymmetry": 0.11, "isotope": "2H", "quadrupole_coupling_size_MHz": 0.224, "highest_NQR_line_MHz": 0.175}, "H5": {"Vzz_1e21_V_per_m2": 3.14, "asymmetry": 0.11, "isotope": "2H", "quadrupole_coupling_size_MHz": 0.217, "highest_NQR_line_MHz": 0.169}, "H6": {"Vzz_1e21_V_per_m2": 2.04, "asymmetry": 0.15, "isotope": "2H", "quadrupole_coupling_size_MHz": 0.141, "highest_NQR_line_MHz": 0.111}, "H7": {"Vzz_1e21_V_per_m2": 2.36, "asymmetry": 0.15, "isotope": "2H", "quadrupole_coupling_size_MHz": 0.163, "highest_NQR_line_MHz": 0.128}}}, "ground_state": {"method": "r²SCAN+rVV10", "program": "dft", "energy_above_hull_meV_per_atom": 5, "magnetic_order": "none"}, "notes_on_the_results": {"notes": ["Where the asymmetry is near 1, Vzz's sign and axis say little.", "The remaining notes are on the crystal's structure and ground state.", "The crystal's relaxation moved far from the starting structure."]}, "run_times": {"this_property": ["r²SCAN+rVV10 single point with electric field gradients (48 atoms, 90 k-points): 13 s on 16 vCPUs (Intel Xeon)."]}}